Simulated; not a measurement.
{"formula": "Ba2Zn6Ge3", "space_group": "P-62m", "property": "plasma frequency and Fermi velocity", "method": {"name": "r²SCAN", "program": "The DFT code and BoltzTraP2 26.3.1", "known_error": "In our tests on 28 metals, its plasma frequencies missed the measured ones by 13% in the median and were mostly too high, most of all in the magnets Fe and FeSn, at 1.7 and 2.6 times the measured."}, "notes": ["BoltzTraP2 interpolated the bands from 96 irreducible k-points. The sums over the Fermi surface are at 300 K, without spin–orbit coupling. The plasma frequency is Drude's, unscreened. All electrons are taken to have one mean free path λ, which isn't calculated. Correlations that make electrons heavier are left out."], "values": {"plasma_frequency_eV": 2.66, "rms_fermi_velocity_1e5_m_per_s": 5.09, "resistivity_times_mean_free_path_1e-16_ohm_m2": 36.3, "lowest_plasma_frequency_eV": 1.83, "highest_plasma_frequency_eV": 3.82, "resistivity_times_mean_free_path_along_best_axis_1e-16_ohm_m2": 17.5, "resistivity_times_mean_free_path_along_worst_axis_1e-16_ohm_m2": 78.4}, "structure": {"cell": {"a": 7.936, "c": 4.328}, "sites": [["Ba", "2c", "1/3", "2/3", 0], ["Zn", "3f", 0.1821, 0, 0], ["Zn", "3g", 0.7138, 0, 0.5], ["Ge", "3g", 0.3528, 0, 0.5]], "relaxed_in": "r²SCAN", "starting_structure": "a calculated one from the Open Quantum Materials Database"}, "ground_state": {"method": "r²SCAN", "program": "dft", "energy_above_hull_meV_per_atom": 39, "magnetic_order": "none"}, "notes_on_the_results": {"notes": ["The plasma frequency is 1.83 eV in the ab plane and 3.82 along c, with a root mean square of 2.66. On their own k-mesh, these sums have 0.23 states per eV and atom at the Fermi level.", "The resistivity times λ is 78.4 × 10⁻¹⁶ Ω m² in the ab plane and 17.5 along c, with a harmonic mean of 36.3."]}, "run_times": {"this_property": ["r²SCAN single point with band energies (11 atoms, 225 k-points, bands at 42 k-points): 33 s on 4 vCPUs (AMD EPYC).", "r²SCAN single point with band energies, 2 runs (11 atoms, 225 k-points): 15 s (bands at 96 k-points) and 24 s (bands at 320 k-points) on 16 vCPUs (AMD EPYC).", "BoltzTraP2, band interpolation and Boltzmann transport, 2 runs (11 atoms, 4 bands): 3 s (42 irreducible k-points) and 4 s (96 irreducible k-points) on 4 vCPUs (AMD EPYC).", "Together these used 13 vCPU-minutes."]}}